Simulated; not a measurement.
{"formula": "CaLa5Se6", "space_group": "C2/m", "property": "electric field gradients and quadrupole couplings", "method": {"name": "r²SCAN+rVV10", "program": "dft", "known_error": "In our tests on 74 crystals, 83 quadrupole couplings of various elements lay typically 10% from the measured ones, and within 25% four times in five, though small ones can be far off."}, "notes": ["The gradients are for atoms at rest. Vzz is the tensor's principal value of largest size. A coupling is the size of eQVzz/h, for the isotope's tabulated quadrupole moment Q (Stone, IAEA, INDC(NDS)-0833, 2021). A site's number counts its element's sites in the structure's order."], "caution": "Some of these results are doubtful; see the notes after them.", "structure": {"cell": {"a": 7.42, "b": 12.87, "c": 7.391, "beta": 109.59}, "sites": [["Ca", "2a", 0, 0, 0], ["La", "2d", 0, 0.5, 0.5], ["La", "4g", 0, 0.3336, 0], ["La", "4h", 0, 0.1686, 0.5], ["Se", "4i", 0.2425, 0, 0.7544], ["Se", "8j", 0.2437, 0.1624, 0.2444]], "relaxed_in": "r²SCAN+rVV10", "starting_structure": "a calculated one from the Alexandria database"}, "values": {"sites": {"Ca": {"Vzz_1e21_V_per_m2": -0.02}, "La1": {"Vzz_1e21_V_per_m2": 2.25, "asymmetry": 0.48, "Vzz_axis": "towards a neighbouring Se", "isotope": "139La", "quadrupole_coupling_size_MHz": 11.2, "highest_NQR_line_MHz": 2.35}, "La2": {"Vzz_1e21_V_per_m2": 0.76, "asymmetry": 0.14, "Vzz_axis": "at 53° to its shortest bond (to Se)", "isotope": "139La", "quadrupole_coupling_size_MHz": 3.77, "highest_NQR_line_MHz": 0.806}, "La3": {"Vzz_1e21_V_per_m2": -1.33, "asymmetry": 0.25, "Vzz_axis": "towards a neighbouring Se", "isotope": "139La", "quadrupole_coupling_size_MHz": 6.64, "highest_NQR_line_MHz": 1.41}, "Se1": {"Vzz_1e21_V_per_m2": 1.22, "asymmetry": 0.68}, "Se2": {"Vzz_1e21_V_per_m2": 1.32, "asymmetry": 0.33}}}, "ground_state": {"method": "r²SCAN+rVV10", "program": "dft", "energy_above_hull_meV_per_atom": 23, "magnetic_order": "none"}, "notes_on_the_results": {"notes": ["At La2, a coarser mesh of k-points changes the gradient by 7%.", "At Ca, Se1 and Se2, a coarser mesh of k-points may change the gradient by up to a quarter, or by 0.04 × 10²¹ V/m² where it is small.", "At Ca the asymmetry comes out as 0.24, and 43Ca's coupling and highest NQR line as 0.019 and 0.004 MHz. Only Vzz is given as a value, and it shows only that the gradient is near zero, since in a metal so small a one may be mostly the k-mesh's noise."]}, "run_times": {"this_property": ["r²SCAN+rVV10 single point with electric field gradients, 2 runs (12 atoms): 23 s (288 k-points) and 40 s (576 k-points) on 16 vCPUs."]}}